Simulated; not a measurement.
{"formula": "ZnAl2Te4", "space_group": "I-4", "property": "point defect", "of": {"defect": "Te on Zn's site"}, "method": {"name": "DD-RSH-CAM supercell at one k-point, with the atoms held where r²SCAN+rVV10 left them after a search in PBEsol, and corrected for its size", "program": "VASP 6.6.1, with our DFT code for the band gap and the permittivities, and pydefect 0.10.1 for the correction", "known_error": "This sort of defect wasn't checked systematically, but donors' levels deeper than 0.1 eV were 0.4 eV from measured ones on average, and anion vacancies' 0.2 eV."}, "notes": ["Charges from +4 to −2 were calculated, in a supercell of 56 atoms whose images lie 12.0 Å apart. There, at one mean-value k-point, away from Γ, VASP relaxed 28 defect structures with PBEsol, and then, with r²SCAN+rVV10, the best at each charge that the defect held. A relaxation stops, often at its first step in the second functional, once it is predicted to gain under 4 meV more in the first or 8 meV in the second, and that gain is counted. One that runs out of steps may have up to 50 meV left. The size correction (after Kumagai and Oba) uses a static permittivity of 9.6 to 9.8 by axis.", "Only the nearest neighbours are listed, so longer bonds may be left out.", "The remaining notes are on the crystal's structure and ground state.", "The gap in r²SCAN+rVV10 is typically 20 to 30% too narrow, by our tests.", "With spin–orbit coupling a gap in r²SCAN+rVV10 is usually too narrow, so it needn't be nearer the real one than the gap without."], "caution": "Some of these results are doubtful; see the notes after them.", "structure": {"cell": {"a": 6, "c": 11.829}, "sites": [["Zn", "2a", 0, 0, 0], ["Al", "2b", 0, 0, 0.5], ["Al", "2c", 0, 0.5, 0.25], ["Te", "8g", 0.2349, 0.2617, 0.6328]], "relaxed_in": "r²SCAN+rVV10", "starting_structure": "a calculated one from the Materials Project"}, "values": {"host_band_gap_eV": 2.7, "stable_charges": [2, 1, 0, -1, -2], "transition_levels": [{"charges": "+2/+1", "above_valence_band_eV": 0.25, "below_conduction_band_eV": 2.45}, {"charges": "+1/0", "above_valence_band_eV": 0.69, "below_conduction_band_eV": 2.01}, {"charges": "0/-1", "above_valence_band_eV": 1.66, "below_conduction_band_eV": 1.04}, {"charges": "-1/-2", "above_valence_band_eV": 1.69, "below_conduction_band_eV": 1.01}]}, "ground_state": {"method": "r²SCAN+rVV10", "program": "our DFT code", "energy_above_hull_meV_per_atom": 0, "magnetic_order": "none"}, "notes_on_the_results": {"notes": ["VASP then ran DD-RSH-CAM on five of the defect's structures and on the perfect cell, with the atoms held. Those are the states that were stable in r²SCAN or might become so, and the hybrid hasn't tested any other charge. The valence-band top is the perfect cell's highest level, moved by r²SCAN's step from its k-point to the true top, and the gap of 2.7 eV is DD-RSH-CAM's by our DFT code. These values leave out spin–orbit coupling, which narrows the ground state's gap by 0.27 eV. DD-RSH-CAM's share of exact exchange falls from 100% at short range to 14% at long range, which is the inverse of the crystal's electronic permittivity, and is half way between at 0.4 Å.", "As the Fermi level rises through the gap, the defect's charge goes from +2 to +1, then 0, then −1, then −2. (+2/+1) lies 0.25 eV above the valence-band top and 2.45 eV below the conduction-band bottom. (+1/0) lies 0.69 eV above the valence-band top and 2.01 eV below the conduction-band bottom. (0/−1) lies 1.66 eV above the valence-band top and 1.04 eV below the conduction-band bottom. (−1/−2) lies 1.69 eV above the valence-band top and 1.01 eV below the conduction-band bottom.", "Counting from the valence-band top, the study from r²SCAN+rVV10's energies, in HSE06's gap of 2.4 eV, has (+2/+1) at 0.19 eV; (+1/0) at 0.65 eV; (0/−1) at 1.49 eV; (−1/−2) at 1.55 eV. That puts (+2/+1) 2.25 eV, (+1/0) 1.79 eV, (0/−1) 0.95 eV and (−1/−2) 0.90 eV below HSE06's conduction-band bottom.", "At a charge of +2, it has 4 Te at 2.93 to 3.01 Å, where Zn had 4 Te at 2.65 Å. At a charge of +1, with one unpaired electron and 86% of the atoms' spin on two Te, it has 4 Te at 2.90 to 3.35 Å, where Zn had 4 Te at 2.65 Å, and lies 0.7 Å off the site. At a charge of 0, it has 3 Te at 2.88 to 2.92 Å, where Zn had 4 Te at 2.65 Å (of which 1 Te is now 3.67 Å away), and lies 1.0 Å off the site. At a charge of −1, with one unpaired electron and 84% of the atoms' spin on two Te, it has 3 Te at 2.86 to 3.31 Å and 1 Al at 2.96 Å, where Zn had 4 Te at 2.65 Å (of which 1 Te is now 3.67 Å away), and lies 1.3 Å off the site, and one Te atom has moved 0.8 Å away from the defect's site, and two Te have formed a bond of 3.31 Å. At a charge of −2, it has 2 Al at 2.80 Å and 2 Te at 2.85 to 3.00 Å, where Zn had 4 Te at 2.65 Å (of which 2 Te are now 3.66 to 3.72 Å away), and lies 1.5 Å off the site, and one Te atom has moved 1.1 Å away from the defect's site, and two Te have formed a bond of 3.17 Å.", "That near the valence-band top, and at so high a charge, (+2/+1) may not lie in the gap at all, given the error of the correction for the cell's size.", "The charge −1 is stable by only 0.02 eV, which is within this method's error, so it may not be stable at all."]}, "run_times": {"this_property": ["Our DFT code, r²SCAN DFPT permittivity and Born charges with their ground state (7 atoms, 75 k-points, 7×7×7 k-mesh for the density and further k-points of its own for the field's response): 25 s on 16 vCPUs (AMD EPYC).", "Our DFT code, RPA@r²SCAN dielectric matrix at one q-point with its ground state (7 atoms, 4 k-points, 888 empty bands, 150 eV screening cutoff): 17 s on 16 vCPUs (AMD EPYC).", "Our DFT code, DD-RSH-CAM single point (7 atoms, 4×4×4 k-mesh): 52 s on 16 vCPUs (AMD EPYC).", "Our DFT code, DD-RSH-CAM's screened stand-in single point with band energies (7 atoms, 4×4×4 k-mesh, bands at 2 k-points): 67 s on 16 vCPUs (AMD EPYC).", "Our DFT code, r²SCAN single point, 2 runs (7 atoms): 8 s (4×4×4 k-mesh) and 13 s (200 k-points) on 4 vCPUs (AMD EPYC).", "Our DFT code, r²SCAN single point with band energies, 3 runs (7 atoms): from 8 s (5×5×5 k-mesh, bands at 4 k-points) to 15 s (4×4×4 k-mesh, bands at 62 k-points) on 4 vCPUs (AMD EPYC), summing to 37 s.", "Our DFT code, HSE06 single point with band energies (7 atoms, 4×4×4 k-mesh, bands at 2 k-points): 48 s on 16 vCPUs (AMD EPYC).", "Our DFT code, r²SCAN DFPT Γ-point phonons, permittivity and Born charges with their ground state (7 atoms, 75 k-points, 7×7×7 k-mesh for the density and further k-points of its own for the field's response): 44 s on 16 vCPUs (AMD EPYC).", "pydefect, finite-size charge corrections, 30 runs: 1 to 3 s each on 4 vCPUs, summing to 67 s.", "Its runs, timed or not, include those on the perfect crystal, and the semilocal search for the defect's structures."]}}